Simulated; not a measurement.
{"formula": "LaMg2", "space_group": "P6/mmm", "property": "optical response and colour of a metal", "method": {"name": "r²SCAN", "program": "dft", "known_error": "In our tests on 21 metals, its reflectance near 633 nm missed the measured one by 4 percentage points in the median, but by 19 to 28 in copper, TiN and AuAl₂, and in an earlier test by 38 in VN."}, "notes": ["The spectrum is that of independent particles, without local fields or spin–orbit coupling. The free electrons' damping isn't calculated, but taken as 0.1 eV. The transitions between bands are smeared by 0.1 eV, and their lifetimes, which would smooth peaks and dips, are left out.", "A reflectance is a flat surface's at normal incidence, and the colour is that of its mirror reflection in daylight. They and ε are means over polarisations. The film is free-standing and has that mean ε, and the sunlight is AM1.5G. The sphere is far smaller than the wavelength, and a value for a range is a mean over photon energy.", "r²SCAN misplaces the f levels of La, so the transitions from or to them are unreliable.", "The lowest plasmon is taken as the first energy at which ε₁ rises through zero with an ε₂ under 2, or under 5 if that zero is sharp. The strongest peak of energy loss can lie far higher. Over 8 eV ε₁ often grazes zero, so the plasmon can be many eV wide, and another zero could have counted. Its energy hasn't been tested against measurement."], "values": {"unscreened_plasma_energy_of_free_electrons_eV": 3.79, "least_unscreened_plasma_energy_over_polarisations_eV": 2.94, "polarisation_of_plasmon_and_onset": "along c", "lowest_plasmon_eV": 11.18, "interband_onset_eV": null, "reflectance_percent": {"450 nm": 66, "550 nm": 71, "633 nm": 69, "650 nm": 68}, "permittivity_at_633_nm": {"ε1": -13, "ε2": 19}, "interband_ε2": {"0.5 eV": 65, "0.75 eV": 57, "1 eV": 41, "1.25 eV": 33, "1.5 eV": 35, "2 eV": 18, "3 eV": 7.7, "5 eV": 4.9}, "plasmonic_quality_−ε1/ε2_at_633_nm": 0.72, "colour_CIELAB": {"L*": 87, "a*": -2, "b*": 4, "C*": 5}, "sunlight_absorbed_by_an_opaque_piece_percent": 32, "daylight_through_a_10_nm_film_percent": 28, "width_of_hyperbolic_range_eV": 0.0, "absorption_of_a_small_sphere_in_water_um2_per_um3": {"400 to 700 nm": 19, "700 to 1350 nm": 4.6}, "mean_interband_ε2_from_800_to_2500_nm": 45}, "structure": {"cell": {"a": 5.388, "c": 3.395}, "sites": [["La", "1a", 0, 0, 0], ["Mg", "2d", "1/3", "2/3", 0.5]], "relaxed_in": "r²SCAN", "starting_structure": "a calculated one from the Alexandria database"}, "ground_state": {"method": "r²SCAN", "program": "dft", "energy_above_hull_meV_per_atom": 32, "magnetic_order": "none"}, "notes_on_the_results": {"notes": ["The free electrons' plasma energy is 3.79 eV (2.9 across c and 5.1 along c). The plasmon is given for light polarised along c, where the crystal conducts best. With the transitions between bands, the lowest plasmon lies at 11.18 eV, where that polarisation's ε₁ rises through zero and ε₂, with the free electrons' part, is 0.14.", "Up to 8 eV, the mean ε₂ of the transitions between bands has a local peak of 5.9 at 4.5 eV. For light polarised along c, the ε₂ of the transitions between bands is already over 1 at 0.3 eV, the lowest energy that is looked at, so no onset is given. A clear window, in which it stays under 1 just above the plasmon, is looked for only where the plasmon lies under 5 eV.", "At 633 nm, by axis, ε is −4.9 + 22i across c and −31 + 13i along c. Depending on the polarisation, it reflects 60% across c and 87% along c, a contrast of 28 points by the unrounded values.", "Between 0.5 and 5 eV, a small sphere of it in water absorbs with its most prominent peak at 3.60 eV, where its cross-section for each volume is 90 μm² per μm³ and ε is −4.3 + 3.7i for the polarisation that absorbs most. The sphere's plasmon needs ε₁ near −3.5 and a small ε₂.", "From 0.44 eV to 0.80 eV, ε₁ is negative for one polarisation and positive for another. But to count as hyperbolic it has to be larger in size than ε₂ in both, and no such range is 0.05 eV wide. Within that stretch it comes nearest at 0.67 eV, where ε is 7.1 + 59i across c and −41 + 71i along c.", "The remaining notes are on the crystal's structure and ground state.", "The crystal lies 32 meV per atom above another structure of this formula, a measured one (COD 2206344) in space group Fd-3m."]}, "run_times": {"this_property": ["r²SCAN single point with independent-particle optics (3 atoms, 832 k-points, 53 bands, k·p interpolation between the k-points): 33 s on 4 vCPUs (Intel Xeon)."]}}